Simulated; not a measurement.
{"material": "amorphous SiO₂/largely crystalline HfO₂ with an oxide layer of 75% Li and 25% Dy", "family": "dipole layers between amorphous silica and largely crystalline hafnia", "design": {"dopant": "Li", "codopant": "Dy", "share": 25}, "added_cations_1e14_per_cm2": {"Dy": 1.81, "Li": 5.44}, "method": "Learned potentials made this structure. NEP89 quenched the two films, and PET-MAD relaxed them, and then, with every mass set to 25 u, melted the middle of the stack at 5000 K, held it at 3200 K for 4.5 ps, cooled it to 1400 K in 9 ps and then to 100 K, and relaxed it. r²SCAN in our DFT code at 500 eV (PAW, Γ point, dipole correction) then relaxed it for up to 12 steps, towards 0.12 eV/Å. Atoms tagged 0 stayed where the potentials put them, and those tagged 2 moved as one body. The undoped stacks' and crystalline oxides' values were calculated beforehand in our DFT code, with the same PAW files. A threshold shift is the vacuum step of a blank, which is the same stack with a layer of HfO₂, less this stack's. The learned potential is poor for open 4f shells, so it melted Y in place of Dy, and only the DFT relaxation tells the two apart. There Dy is trivalent, with its 4f electrons held in the core, so their levels are left out of the gap.", "check_against_measurements": "This method missed its check: for six elements, differences between mean shifts were 0.32 V off, where 0.25 was allowed and predicting no change gives 0.44. That supports a large change's direction, and not its size. The other quantities are unchecked. Measured with Dy alone, in other stacks: about −0.25 V from a 1 nm cap, of which an unknown share reached the interface (Van Elshocht et al., Journal of Vacuum Science and Technology B 27, 209, 2009). No measured shift was compared for Li.", "limits": "There is no silicon channel, gate metal or fixed charge, and the layer was put at the interface by hand. The potentials have no explicit long-range electrostatics. PET-MAD's energies favour large dipoles more than r²SCAN's do, so it probably exaggerates differences between layers. The slab's free faces can set its gap. The melt's height is fixed by an assumed volume for each oxide, which the added thickness mostly repeats.", "note": "This is one small glass. Its step scatters from glass to glass by 0.6 to 1.2 V, depending on the layer, so only the mean of many is a prediction. A state's shares are as our DFT code divides it among the atoms, and another division would give other shares.", "caution": "Some of these results are doubtful; see the notes after them.", "zero_of_the_shifts": "The blank only adds HfO₂ to HfO₂, which should shift nothing, yet its vacuum step lies 0.26 ± 0.05 V from that of the stack with no layer, for an unknown cause. So the zero of these shifts is unsure by about that much, and those from the blank were mostly more negative than the measured ones.", "threshold_shift_of_all_cells_V": {"mean": -0.707, "standard_error": 0.075, "cells": 128, "mean_from_the_stack_with_no_layer": -0.443}, "r2SCAN": {"vacuum_step_hafnia_less_silica_eV": -0.832, "slab_gap_eV": 3.865, "highest_filled_state_shares": {"O": 0.94, "Si": 0.01, "Hf": 0.03, "Dy": 0.01, "Li": 0.02}, "lowest_empty_state_shares": {"O": 0.43, "Si": 0.0, "Hf": 0.57, "Dy": 0.0, "Li": 0.0}, "threshold_shift_V": -0.812, "largest_force_left_eV_per_angstrom": 0.105, "dopants": {"Dy": {"effective_coordination_number": 4.64, "oxygen_bond_angstrom": 2.254, "share_of_its_oxygens_on_Si": 0.4, "share_of_its_oxygens_on_Hf": 0.6}, "Li": {"effective_coordination_number": 2.9, "oxygen_bond_angstrom": 1.907, "share_of_its_oxygens_on_Si": 0.63, "share_of_its_oxygens_on_Hf": 0.63}}, "Si_O_Si_bridges": 40, "oxygens_on_one_Si": 16, "O_O_bonds": 0}, "structure_from_the_learned_potentials": {"cell_angstrom": [10.5, 10.5, 28.0], "elements": "O O O O O O Si Si Si O O O Si O Si Si Si Si O O O O O Si O O O Si O O Si O O O Si O O O Si O O Si O O O O O Si Si O Si O O O O O Si O O Si O Si O Si Si Si O O Si O O O O Hf Hf O Hf Hf O O Hf O O O Hf O O O O O O O Hf O Hf O O O O O Hf Hf O O O Hf Hf Hf O Hf O Hf O O O Hf O Hf O O O O O Hf O O O O O Hf O O Hf O Hf O O O Hf O O Hf Hf O O Dy O Li Li O O Li Dy Li Li O O Li", "tags": "11001100000011010001100001110101101101101100000100001011100001010101011112222112122221212122212121222122211211112112121221211112221211111111221211111111111111", "positions_angstrom": [[3.761, 5.559, 10.961], [6.207, 4.896, 12.074], [2.245, 6.961, 6.08], [9.739, 0.756, 5.293], [0.886, 1.172, 11.235], [6.54, 10.319, 10.568], [4.377, 3.445, 6.861], [8.325, 4.834, 6.642], [2.793, 5.748, 7.008], [3.972, 4.904, 6.229], [1.731, 2.239, 8.931], [9.006, 8.667, 5.621], [9.289, 2.027, 16.618], [8.988, 0.892, 15.438], [6.05, 4.673, 8.869], [7.418, 0.699, 11.619], [5.438, 9.182, 6.698], [8.047, 7.608, 6.418], [8.058, 1.578, 7.064], [6.342, 2.045, 14.556], [2.344, 9.027, 11.813], [2.16, 9.079, 7.831], [0.265, 2.458, 6.87], [9.608, 6.411, 8.652], [4.755, 3.789, 8.422], [7.03, 3.898, 9.862], [5.541, 0.216, 16.55], [10.277, 10.478, 11.123], [3.973, 8.956, 6.022], [0.403, 3.748, 10.603], [6.451, 1.424, 6.942], [6.998, 2.283, 11.799], [4.155, 4.166, 13.393], [10.213, 9.863, 7.5], [10.124, 4.983, 11.342], [2.898, 2.748, 11.184], [1.187, 9.284, 5.423], [5.671, 6.143, 9.364], [2.547, 5.225, 16.228], [9.506, 5.06, 7.754], [0.573, 5.756, 12.348], [4.659, 5.334, 12.386], [5.422, 9.258, 8.341], [1.712, 4.614, 7.48], [3.032, 2.526, 6.748], [6.487, 8.022, 6.291], [5.645, 2.652, 6.23], [4.17, 6.621, 9.757], [9.346, 2.083, 6.204], [3.34, 6.514, 8.321], [2.411, 8.58, 6.295], [6.914, 4.845, 7.488], [7.277, 0.104, 13.103], [8.411, 7.38, 8.027], [0.293, 9.498, 9.928], [8.853, 0.696, 10.857], [1.472, 2.541, 10.55], [0.404, 7.352, 8.424], [8.251, 6.157, 5.705], [1.647, 2.975, 7.502], [6.047, 0.08, 6.138], [3.784, 9.421, 11.276], [5.942, 1.275, 8.475], [7.28, 3.85, 11.462], [10.173, 9.781, 5.879], [5.502, 10.477, 9.37], [8.738, 3.546, 5.72], [4.488, 6.762, 13.08], [0.667, 8.96, 8.444], [4.04, 0.133, 10.107], [10.17, 9.844, 12.591], [3.724, 5.48, 17.443], [4.642, 9.891, 12.576], [2.057, 4.479, 21.174], [9.054, 4.473, 21.18], [0.306, 0.338, 20.883], [0.311, 7.063, 22.276], [7.847, 7.55, 18.741], [4.251, 8.094, 17.728], [7.308, 5.588, 20.896], [10.338, 9.933, 14.639], [7.308, 0.339, 20.89], [5.56, 5.919, 22.707], [0.29, 3.06, 20.692], [3.807, 1.81, 22.275], [7.294, 8.6, 17.186], [2.056, 0.67, 22.693], [3.828, 1.591, 14.572], [5.554, 3.107, 22.66], [0.179, 9.322, 16.621], [2.066, 8.363, 22.639], [3.824, 8.312, 20.687], [0.302, 1.811, 22.275], [8.981, 4.583, 18.939], [3.815, 7.065, 22.275], [0.994, 5.185, 16.657], [9.061, 8.36, 22.653], [5.458, 2.989, 17.136], [2.061, 5.923, 22.699], [2.049, 3.109, 22.642], [5.561, 9.724, 21.171], [0.269, 5.31, 18.479], [9.057, 0.665, 22.7], [3.81, 0.339, 20.881], [5.565, 8.361, 22.65], [7.091, 10.495, 17.754], [5.047, 3.346, 15.097], [5.56, 4.474, 21.183], [2.842, 10.144, 16.279], [3.861, 10.209, 17.959], [5.789, 8.727, 14.752], [3.894, 3.468, 18.434], [5.552, 0.664, 22.698], [8.945, 9.461, 19.048], [2.128, 9.67, 19.028], [7.305, 1.811, 22.282], [5.653, 10.07, 19.076], [9.056, 9.724, 21.173], [2.908, 6.405, 15.221], [9.064, 5.917, 22.704], [3.815, 3.06, 20.694], [4.293, 8.082, 10.437], [3.812, 5.587, 20.89], [3.459, 6.832, 18.966], [8.353, 1.514, 17.873], [1.606, 7.087, 18.611], [3.216, 1.644, 17.937], [9.048, 3.108, 22.658], [7.303, 3.058, 20.697], [2.059, 9.729, 21.167], [2.132, 4.496, 19.106], [0.307, 5.585, 20.89], [5.485, 0.162, 14.356], [1.152, 0.839, 14.399], [0.325, 8.831, 18.462], [6.174, 4.966, 15.676], [8.574, 3.477, 16.342], [0.409, 2.084, 16.805], [2.207, 1.529, 15.953], [5.519, 4.388, 19.146], [0.305, 8.31, 20.69], [7.313, 7.065, 22.282], [7.076, 4.226, 17.491], [7.314, 8.309, 20.692], [9.69, 7.056, 18.275], [2.092, 7.116, 13.089], [6.772, 6.199, 17.821], [3.871, 2.248, 9.724], [1.731, 0.006, 12.784], [9.512, 6.0, 10.194], [1.077, 8.427, 14.345], [8.028, 1.729, 14.067], [5.483, 7.099, 16.049], [2.0, 8.444, 15.9], [5.611, 8.207, 12.991], [2.997, 3.63, 16.027], [8.756, 4.273, 11.954], [3.351, 2.575, 12.89]]}, "structure_after_r2SCAN": {"cell_angstrom": [10.5, 10.5, 28.0], "elements": "O O O O O O Si Si Si O O O Si O Si Si Si Si O O O O O Si O O O Si O O Si O O O Si O O O Si O O Si O O O O O Si Si O Si O O O O O Si O O Si O Si O Si Si Si O O Si O O O O Hf Hf O Hf Hf O O Hf O O O Hf O O O O O O O Hf O Hf O O O O O Hf Hf O O O Hf Hf Hf O Hf O Hf O O O Hf O Hf O O O O O Hf O O O O O Hf O O Hf O Hf O O O Hf O O Hf Hf O O Dy O Li Li O O Li Dy Li Li O O Li", "tags": "11001100000011010001100001110101101101101100000100001011100001010101011112222112122221212122212121222122211211112112121221211112221211111111221211111111111111", "positions_angstrom": [[3.741, 5.544, 10.934], [6.155, 4.839, 12.073], [2.245, 6.961, 6.08], [9.739, 0.756, 5.293], [0.833, 1.178, 11.218], [6.504, 10.296, 10.565], [4.377, 3.445, 6.861], [8.325, 4.834, 6.642], [2.793, 5.748, 7.008], [3.972, 4.904, 6.229], [1.731, 2.239, 8.931], [9.006, 8.667, 5.621], [9.191, 1.983, 16.597], [8.874, 0.822, 15.441], [6.05, 4.673, 8.869], [7.402, 0.672, 11.599], [5.438, 9.182, 6.698], [8.047, 7.608, 6.418], [8.058, 1.578, 7.064], [6.262, 2.034, 14.484], [2.298, 9.01, 11.761], [2.16, 9.079, 7.831], [0.265, 2.458, 6.87], [9.608, 6.411, 8.652], [4.755, 3.789, 8.422], [7.027, 3.892, 9.855], [5.474, 0.191, 16.493], [10.235, 10.479, 11.087], [3.973, 8.956, 6.022], [0.358, 3.743, 10.573], [6.451, 1.424, 6.942], [6.978, 2.253, 11.774], [4.063, 4.16, 13.359], [10.213, 9.863, 7.5], [10.082, 4.967, 11.33], [2.855, 2.748, 11.181], [1.187, 9.284, 5.423], [5.67, 6.142, 9.367], [2.442, 5.18, 16.131], [9.506, 5.06, 7.754], [0.532, 5.726, 12.344], [4.615, 5.315, 12.369], [5.422, 9.258, 8.341], [1.712, 4.614, 7.48], [3.032, 2.526, 6.748], [6.487, 8.022, 6.291], [5.645, 2.652, 6.23], [4.165, 6.613, 9.751], [9.346, 2.083, 6.204], [3.34, 6.514, 8.321], [2.411, 8.58, 6.295], [6.914, 4.845, 7.488], [7.26, 0.074, 13.08], [8.411, 7.38, 8.027], [0.283, 9.503, 9.91], [8.812, 0.685, 10.788], [1.432, 2.54, 10.54], [0.404, 7.352, 8.424], [8.251, 6.157, 5.705], [1.647, 2.975, 7.502], [6.047, 0.08, 6.138], [3.741, 9.412, 11.24], [5.942, 1.275, 8.475], [7.249, 3.822, 11.457], [10.173, 9.781, 5.879], [5.482, 10.478, 9.363], [8.738, 3.546, 5.72], [4.474, 6.749, 13.054], [0.667, 8.96, 8.444], [4.011, 0.133, 10.078], [10.101, 9.824, 12.534], [3.61, 5.424, 17.342], [4.587, 9.89, 12.539], [1.946, 4.437, 21.08], [8.943, 4.431, 21.086], [0.194, 0.296, 20.788], [0.199, 7.02, 22.181], [7.765, 7.491, 18.652], [4.156, 8.036, 17.641], [7.197, 5.546, 20.801], [10.216, 9.877, 14.579], [7.197, 0.297, 20.795], [5.448, 5.877, 22.612], [0.178, 3.017, 20.597], [3.695, 1.768, 22.181], [7.185, 8.54, 17.108], [1.944, 0.628, 22.598], [3.745, 1.549, 14.525], [5.443, 3.065, 22.565], [0.104, 9.279, 16.545], [1.954, 8.32, 22.544], [3.713, 8.27, 20.592], [0.19, 1.769, 22.18], [8.859, 4.581, 18.851], [3.704, 7.022, 22.18], [0.89, 5.161, 16.568], [8.95, 8.318, 22.558], [5.357, 2.948, 17.07], [1.95, 5.881, 22.604], [1.938, 3.067, 22.547], [5.45, 9.682, 21.076], [0.167, 5.277, 18.382], [8.946, 0.622, 22.606], [3.699, 0.297, 20.786], [5.454, 8.319, 22.556], [7.021, 10.443, 17.701], [4.96, 3.311, 15.044], [5.449, 4.432, 21.088], [2.77, 10.087, 16.189], [3.774, 10.16, 17.875], [5.751, 8.716, 14.688], [3.781, 3.426, 18.352], [5.441, 0.622, 22.603], [8.831, 9.417, 18.945], [2.027, 9.637, 18.933], [7.193, 1.768, 22.188], [5.553, 10.015, 18.992], [8.945, 9.682, 21.078], [2.805, 6.37, 15.136], [8.952, 5.875, 22.61], [3.703, 3.018, 20.599], [4.276, 8.079, 10.416], [3.701, 5.544, 20.796], [3.369, 6.77, 18.87], [8.249, 1.502, 17.86], [1.522, 7.047, 18.534], [3.129, 1.594, 17.855], [8.937, 3.066, 22.563], [7.191, 3.015, 20.602], [1.948, 9.686, 21.072], [2.026, 4.465, 19.014], [0.196, 5.543, 20.795], [5.417, 0.144, 14.323], [1.029, 0.788, 14.362], [0.234, 8.788, 18.378], [6.096, 4.919, 15.605], [8.481, 3.428, 16.273], [0.31, 2.043, 16.768], [2.105, 1.476, 15.893], [5.387, 4.387, 19.055], [0.193, 8.268, 20.595], [7.202, 7.022, 22.187], [6.976, 4.189, 17.415], [7.203, 8.267, 20.597], [9.602, 7.024, 18.162], [2.052, 7.093, 13.049], [6.665, 6.162, 17.751], [3.832, 2.226, 9.739], [1.671, -0.036, 12.771], [9.493, 6.005, 10.192], [0.995, 8.399, 14.268], [7.958, 1.714, 14.072], [5.428, 7.07, 15.982], [1.906, 8.398, 15.83], [5.58, 8.203, 12.94], [2.873, 3.586, 15.925], [8.719, 4.266, 11.949], [3.229, 2.576, 12.904]]}, "notes_on_the_results": {"known_limit": "Where our DFT code holds a lanthanide's 4f shell in the core, it uses pslibrary's PAW files with an added f projector. That projector was set by agreement with VASP, so a repeat in VASP isn't wholly independent. "}, "run_times": ["melt and quench of 2 cells with the learned potential PET-MAD, 64 runs (158 atoms): 2,567 to 4,824 s each on 4 vCPUs (AMD EPYC, Intel Xeon).", "r²SCAN relaxation in our DFT code, 128 runs (158 atoms): 110 to 700 s each on 16 vCPUs (AMD EPYC, Intel Xeon).", "HSE06 single point in our DFT code, 4 runs (158 atoms): 462 to 659 s each on 16 vCPUs (AMD EPYC)."]}